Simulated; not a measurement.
{"formula": "ScZrNiCu", "space_group": "F-43m", "property": "orbital make-up of the electronic states", "method": {"name": "r²SCAN, with Löwdin's projections of the states", "program": "our DFT code", "known_error": "In our tests on 61 crystals, our DFT code and VASP agreed within 0.05 eV on a centre and 1 point on a share nine times in ten, but another choice of orbitals often changes a share by 10 to 60% of itself, and typically moves a centre by 0.1 eV, or by 0.3 for an early metal's d and 0.7 for a metal's p."}, "notes": ["Our DFT code projects the states on free atoms' orbitals, made orthogonal by Löwdin's method, and our own script averages over energy, so counts and shares are approximate.", "A shell's centre is the mean energy of the middle 80% of its filled states, over all its element's atoms, and its marks are the means around their 10% and 90% points. Its count includes its share of the bonds, so a formally empty shell has one too.", "Energies are from the Fermi level, and states are counted down to −12 eV, or −17 for Sc 3d and Zr 4d. A shell may have gaps between its marks, so its centre is a mean and needn't be a level. Weight in a distant band can pull a mark far out, and the centre too.", "Densities of states are of both spins, and are converged to about 5%, except beside narrow peaks and in dips. Those at the Fermi level are averaged over about 0.1 eV, so beside a steep edge they take in its tail.", "The rest of the states lies in shells that aren't named, such as most elements' outer s, or in no orbital, as between the atoms. Most metals' empty p shells aren't projected on, so their neighbours' counts and shares take in part of that weight.", "The d shell of Sc is wide enough to take in part of the neighbours' states, so its weight in the filled states and at the Fermi level can be too high."], "values": {"filled_shells": {"Sc 3d": {"electrons_per_atom": 1.9, "centre_eV": -2.24, "lower_mark_eV": -4.3, "upper_mark_eV": -0.3}, "Zr 4d": {"electrons_per_atom": 3.3, "centre_eV": -2.27, "lower_mark_eV": -4.3, "upper_mark_eV": -0.3}, "Ni 3d": {"electrons_per_atom": 8.8, "centre_eV": -2.19, "lower_mark_eV": -3.0, "upper_mark_eV": -1.3}, "Cu 3d": {"electrons_per_atom": 9.6, "centre_eV": -3.57, "lower_mark_eV": -4.0, "upper_mark_eV": -2.5}}, "states_at_the_fermi_level_per_eV_per_atom": 0.74, "mean_states_per_eV_per_atom_in_ranges_from_the_fermi_level": {"−1.5 to 0 eV": 0.65, "−0.3 to 0 eV": 0.72, "0 to 0.3 eV": 0.88, "0 to 1.5 eV": 0.99}, "shares_at_the_fermi_level_percent": {"Zr 4d": 40, "Sc 3d": 20, "Ni 3d": 16, "Cu 3d": 4, "the rest": 19}, "states_at_the_fermi_level_per_eV_per_atom_of_its_element": {"Sc 3d": 0.58, "Zr 4d": 1.18, "Ni 3d": 0.48, "Cu 3d": 0.13}}, "structure": {"cell": {"a": 6.418}, "sites": [["Sc", "4a", 0, 0, 0], ["Zr", "4b", 0.5, 0.5, 0.5], ["Ni", "4c", 0.25, 0.25, 0.25], ["Cu", "4d", 0.75, 0.75, 0.75]], "relaxed_in": "r²SCAN", "starting_structure": "a calculated one from the Open Quantum Materials Database"}, "ground_state": {"method": "r²SCAN", "program": "our DFT code", "energy_above_hull_meV_per_atom": 74, "magnetic_order": "none"}, "notes_on_the_results": {"notes": ["Within 1.5 eV of the Fermi level the density of states, per eV and atom and averaged over about 0.1 eV, is highest (1.73) at +0.60 eV. It stays above half of that from +0.18 to +0.78 eV. Within 1.5 eV of the Fermi level it is lowest (0.29) at +0.95 eV."]}, "run_times": {"this_property": ["Our DFT code, r²SCAN single point with density of states (4 atoms, 10×10×10 k-mesh, 18×18×18 k-mesh for the density of states): 36 s on 4 vCPUs (Intel Xeon)."]}}